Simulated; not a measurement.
{"material": "amorphous SiO₂/largely crystalline HfO₂ with an oxide layer of 50% B and 50% Mg", "family": "dipole layers between amorphous silica and largely crystalline hafnia", "design": {"dopant": "Mg", "codopant": "B", "share": 50}, "added_cations_1e14_per_cm2": {"B": 3.63, "Mg": 3.63}, "method": "Learned potentials made this structure. NEP89 quenched the two films, and PET-MAD relaxed them, and then, with every mass set to 25 u, melted the middle of the stack at 5000 K, held it at 3200 K for 4.5 ps, cooled it to 1400 K in 9 ps and then to 100 K, and relaxed it. r²SCAN at 500 eV (PAW, Γ point, dipole correction) then relaxed it for up to 12 steps, towards 0.12 eV/Å. Atoms tagged 0 stayed where the potentials put them, and those tagged 2 moved as one body. The undoped stacks' and crystalline oxides' values were calculated beforehand in the DFT code, with the same PAW files. A threshold shift is the vacuum step of a blank, which is the same stack with a layer of HfO₂, less this stack's.", "check_against_measurements": "This method missed its check: for six elements, differences between mean shifts were 0.32 V off, where 0.25 was allowed and predicting no change gives 0.44. That supports a large change's direction, and not its size. The other quantities are unchecked.", "limits": "There is no silicon channel, gate metal or fixed charge, and the layer was put at the interface by hand. The potentials have no explicit long-range electrostatics. PET-MAD's energies favour large dipoles more than r²SCAN's do, so it probably exaggerates differences between layers. The slab's free faces can set its gap. The melt's height is fixed by an assumed volume for each oxide, which the added thickness mostly repeats.", "note": "This is one small glass. Its step scatters from glass to glass by 0.6 to 1.2 V, depending on the layer, so only the mean of many is a prediction. A state's shares are as the DFT code divides it among the atoms, and another division would give other shares.", "zero_of_the_shifts": "The blank only adds HfO₂ to HfO₂, which should shift nothing, yet its vacuum step lies 0.26 ± 0.05 V from that of the stack with no layer, for an unknown cause. So the zero of these shifts is unsure by about that much, and those from the blank were mostly more negative than the measured ones. This layer's mean shift is negative from the blank and positive from the stack with no layer, so the calculation doesn't show which way it moves a threshold.", "threshold_shift_of_all_cells_V": {"mean": -0.23, "standard_error": 0.079, "cells": 127, "mean_from_the_stack_with_no_layer": 0.039}, "r2SCAN": {"vacuum_step_hafnia_less_silica_eV": -1.053, "slab_gap_eV": 4.467, "highest_filled_state_shares": {"Si": 0.03, "O": 0.95, "Hf": 0.01, "Mg": 0.01, "B": 0.0}, "lowest_empty_state_shares": {"Si": 0.0, "O": 0.39, "Hf": 0.61, "Mg": 0.0, "B": 0.0}, "threshold_shift_V": 0.432, "largest_force_left_eV_per_angstrom": 0.104, "dopants": {"B": {"effective_coordination_number": 2.95, "oxygen_bond_angstrom": 1.371, "share_of_its_oxygens_on_Si": 0.42, "share_of_its_oxygens_on_Hf": 0.58}, "Mg": {"effective_coordination_number": 4.1, "oxygen_bond_angstrom": 2.011, "share_of_its_oxygens_on_Si": 0.25, "share_of_its_oxygens_on_Hf": 0.81}}, "Si_O_Si_bridges": 43, "oxygens_on_one_Si": 10, "O_O_bonds": 0}, "structure_from_the_learned_potentials": {"cell_angstrom": [10.5, 10.5, 29.0], "elements": "Si O O Si Si O O O O Si O O O Si O Si O Si O O O O Si O Si Si Si Si O O Si O O O Si Si Si Si O O O O Si O O O Si O O O O O O O O Si O O O O O O O O O Si O Si O Si O Si O O O Hf O O Hf O Hf Hf Hf O O Hf Hf O Hf O O O Hf O Hf O O O O O Hf Hf O O Hf O Hf O O O O O O Hf Hf O O Hf O O O O O Hf O Hf O O O Hf O Hf O O O Hf Hf O O Hf O O O O O Mg O O O O B O B O O Mg Mg Mg O O B B", "tags": "011110101110101011011100011100110011010010000101001111111101111000100001212211212121211222211211112122212211112111122122121122222212211212112121111111111111111111", "positions_angstrom": [[6.169, 8.598, 8.803], [0.77, 0.185, 11.841], [9.795, 3.195, 9.93], [9.876, 10.058, 11.283], [6.379, 4.434, 11.995], [3.147, 6.063, 7.044], [2.351, 5.199, 11.578], [7.966, 6.501, 6.3], [5.586, 8.047, 10.23], [7.832, 9.011, 13.54], [7.36, 3.78, 17.687], [3.481, 0.656, 8.463], [5.107, 3.508, 11.49], [1.668, 5.991, 7.734], [6.555, 8.463, 12.693], [1.436, 3.488, 6.435], [1.773, 1.084, 14.139], [2.13, 0.431, 12.684], [7.749, 8.847, 8.994], [1.143, 4.85, 13.92], [5.101, 1.165, 10.471], [1.4, 7.584, 11.68], [9.06, 3.06, 6.78], [9.16, 4.525, 7.425], [2.323, 1.757, 8.651], [9.387, 4.258, 11.06], [3.811, 3.732, 15.326], [1.363, 6.248, 10.758], [2.502, 4.258, 5.422], [5.231, 5.897, 5.644], [8.798, 7.86, 9.713], [7.745, 4.367, 11.072], [0.892, 1.212, 9.173], [1.892, 6.64, 9.214], [6.458, 7.407, 11.45], [10.08, 4.465, 13.906], [6.396, 6.218, 6.788], [1.944, 8.051, 13.168], [6.425, 4.864, 7.725], [9.197, 1.808, 7.814], [6.78, 4.05, 13.524], [5.918, 7.503, 7.643], [6.14, 3.351, 7.148], [2.119, 2.193, 7.099], [5.834, 2.175, 8.217], [3.047, 2.755, 9.783], [3.899, 4.96, 6.071], [2.962, 6.815, 13.587], [10.445, 3.09, 5.84], [4.702, 3.563, 6.399], [0.844, 8.188, 14.291], [2.796, 9.465, 12.921], [10.359, 5.565, 10.777], [9.788, 3.679, 12.524], [5.864, 5.984, 11.924], [4.09, 2.332, 11.0], [3.176, 1.542, 12.102], [9.164, 0.7, 10.356], [7.493, 2.953, 6.265], [3.693, 4.302, 13.799], [7.99, 7.177, 10.949], [10.008, 8.763, 10.293], [9.494, 3.534, 15.134], [9.209, 6.753, 8.632], [0.376, 6.528, 6.813], [5.028, 0.92, 8.882], [8.953, 9.631, 12.551], [9.854, 1.72, 9.296], [5.696, 10.062, 8.382], [9.309, 6.097, 7.183], [1.32, 4.409, 7.794], [2.548, 5.287, 13.208], [7.358, 10.193, 21.761], [9.268, 5.883, 13.885], [2.105, 2.457, 23.526], [5.609, 3.829, 22.051], [1.918, 1.016, 19.688], [0.107, 0.896, 17.958], [3.86, 6.412, 23.154], [2.189, 8.767, 19.566], [2.108, 3.827, 22.053], [5.687, 10.048, 18.338], [9.108, 9.079, 22.054], [8.98, 1.034, 19.755], [5.611, 5.267, 23.577], [7.339, 2.248, 19.446], [0.419, 7.418, 19.254], [7.357, 7.667, 21.569], [0.36, 6.414, 23.154], [0.356, 7.666, 21.569], [9.108, 7.708, 23.527], [5.596, 8.778, 19.959], [1.85, 10.281, 18.024], [5.61, 0.017, 23.576], [2.061, 4.73, 18.09], [4.467, 8.33, 17.756], [5.718, 3.611, 19.907], [9.045, 3.568, 19.908], [2.106, 7.707, 23.529], [4.948, 9.826, 16.117], [2.108, 9.078, 22.055], [7.36, 6.414, 23.153], [3.853, 7.666, 21.57], [0.252, 3.524, 17.837], [0.359, 1.164, 23.151], [0.358, 10.191, 21.763], [0.242, 2.273, 19.5], [5.286, 4.118, 15.97], [7.258, 0.827, 17.916], [3.809, 5.828, 17.975], [0.355, 2.415, 21.567], [3.812, 2.021, 15.114], [0.819, 6.302, 17.496], [5.417, 4.585, 18.154], [7.459, 7.496, 19.49], [9.108, 0.017, 23.577], [3.852, 2.415, 21.568], [7.319, 3.887, 15.417], [0.36, 4.943, 21.764], [2.109, 0.016, 23.578], [1.903, 1.313, 16.424], [5.606, 2.458, 23.522], [2.0, 3.547, 19.879], [3.839, 7.299, 19.415], [2.111, 5.266, 23.578], [3.859, 1.164, 23.152], [9.106, 2.458, 23.523], [3.859, 4.942, 21.764], [5.606, 7.708, 23.525], [9.109, 3.829, 22.051], [0.201, 8.871, 17.725], [7.359, 1.165, 23.15], [3.858, 10.191, 21.764], [7.396, 8.78, 17.96], [3.882, 3.267, 18.118], [5.608, 9.079, 22.053], [3.753, 1.94, 19.551], [7.354, 2.418, 21.566], [5.635, 1.058, 19.786], [8.98, 10.165, 18.217], [9.11, 5.267, 23.577], [9.081, 6.375, 19.124], [7.36, 4.944, 21.761], [2.538, 4.204, 16.143], [7.883, 5.823, 15.798], [10.482, 2.062, 16.294], [7.267, 10.295, 14.418], [2.054, 6.239, 19.704], [5.892, 6.259, 19.258], [3.814, 0.373, 18.212], [8.459, 6.536, 14.784], [2.637, 9.018, 16.452], [3.985, 9.017, 16.655], [9.073, 0.561, 15.913], [9.179, 8.851, 19.89], [9.152, 4.676, 18.211], [5.428, 0.737, 14.949], [1.033, 7.804, 16.14], [7.07, 1.833, 15.362], [8.262, 7.885, 14.614], [2.5, 1.428, 15.243], [7.92, 0.736, 15.272]]}, "structure_after_r2SCAN": {"cell_angstrom": [10.5, 10.5, 29.0], "elements": "Si O O Si Si O O O O Si O O O Si O Si O Si O O O O Si O Si Si Si Si O O Si O O O Si Si Si Si O O O O Si O O O Si O O O O O O O O Si O O O O O O O O O Si O Si O Si O Si O O O Hf O O Hf O Hf Hf Hf O O Hf Hf O Hf O O O Hf O Hf O O O O O Hf Hf O O Hf O Hf O O O O O O Hf Hf O O Hf O O O O O Hf O Hf O O O Hf O Hf O O O Hf Hf O O Hf O O O O O Mg O O O O B O B O O Mg Mg Mg O O B B", "tags": "011110101110101011011100011100110011010010000101001111111101111000100001212211212121211222211211112122212211112111122122121122222212211212112121111111111111111111", "positions_angstrom": [[6.169, 8.598, 8.803], [0.756, 0.196, 11.805], [9.799, 3.206, 9.899], [9.861, 10.072, 11.26], [6.357, 4.473, 11.917], [3.147, 6.063, 7.044], [2.317, 5.212, 11.526], [7.966, 6.501, 6.3], [5.571, 8.064, 10.216], [7.791, 9.082, 13.5], [7.267, 3.921, 17.571], [3.481, 0.656, 8.463], [5.092, 3.534, 11.435], [1.668, 5.991, 7.734], [6.525, 8.493, 12.669], [1.436, 3.488, 6.435], [1.781, 1.074, 14.083], [2.126, 0.433, 12.632], [7.749, 8.847, 8.994], [1.08, 4.877, 13.834], [5.094, 1.179, 10.466], [1.363, 7.6, 11.628], [9.06, 3.06, 6.78], [9.16, 4.525, 7.425], [2.323, 1.757, 8.651], [9.347, 4.286, 10.993], [3.753, 3.842, 15.247], [1.33, 6.259, 10.728], [2.502, 4.258, 5.422], [5.231, 5.897, 5.644], [8.796, 7.863, 9.712], [7.705, 4.393, 10.967], [0.892, 1.212, 9.173], [1.892, 6.64, 9.214], [6.442, 7.435, 11.436], [10.008, 4.547, 13.824], [6.396, 6.218, 6.788], [1.909, 8.086, 13.099], [6.425, 4.864, 7.725], [9.197, 1.808, 7.814], [6.773, 4.116, 13.436], [5.918, 7.503, 7.643], [6.14, 3.351, 7.148], [2.119, 2.193, 7.099], [5.834, 2.175, 8.217], [3.05, 2.778, 9.745], [3.899, 4.96, 6.071], [2.9, 6.845, 13.547], [10.445, 3.09, 5.84], [4.702, 3.563, 6.399], [0.786, 8.28, 14.181], [2.798, 9.47, 12.834], [10.32, 5.594, 10.73], [9.707, 3.724, 12.468], [5.831, 6.014, 11.872], [4.077, 2.357, 10.968], [3.154, 1.56, 12.049], [9.146, 0.714, 10.342], [7.493, 2.953, 6.265], [3.653, 4.347, 13.7], [7.977, 7.197, 10.946], [10.001, 8.781, 10.27], [9.411, 3.646, 15.059], [9.209, 6.753, 8.632], [0.376, 6.528, 6.813], [5.028, 0.92, 8.882], [8.917, 9.677, 12.511], [9.854, 1.72, 9.296], [5.696, 10.062, 8.382], [9.309, 6.097, 7.183], [1.32, 4.409, 7.794], [2.493, 5.323, 13.149], [7.259, 10.39, 21.618], [9.224, 5.977, 13.793], [2.006, 2.654, 23.384], [5.51, 4.026, 21.909], [1.822, 1.21, 19.557], [0.001, 1.083, 17.844], [3.761, 6.609, 23.011], [2.09, 8.954, 19.436], [2.009, 4.024, 21.911], [5.594, 10.23, 18.199], [9.009, 9.276, 21.911], [8.884, 1.221, 19.634], [5.512, 5.464, 23.435], [7.246, 2.425, 19.312], [0.326, 7.601, 19.129], [7.258, 7.864, 21.427], [0.261, 6.611, 23.011], [0.256, 7.863, 21.427], [9.009, 7.905, 23.384], [5.503, 8.964, 19.816], [1.75, 10.473, 17.912], [5.511, 0.214, 23.434], [1.966, 4.914, 17.958], [4.361, 8.502, 17.626], [5.611, 3.788, 19.773], [8.948, 3.76, 19.77], [2.006, 7.904, 23.386], [4.854, 9.988, 15.981], [2.009, 9.275, 21.913], [7.261, 6.61, 23.01], [3.754, 7.863, 21.428], [0.156, 3.719, 17.703], [0.26, 1.361, 23.009], [0.259, 10.388, 21.621], [0.147, 2.468, 19.366], [5.223, 4.26, 15.861], [7.171, 1.008, 17.78], [3.72, 6.003, 17.855], [0.256, 2.612, 21.425], [3.756, 2.14, 15.047], [0.749, 6.503, 17.369], [5.323, 4.765, 18.032], [7.364, 7.681, 19.355], [9.009, 0.214, 23.435], [3.753, 2.612, 21.425], [7.246, 3.986, 15.34], [0.261, 5.14, 21.622], [2.01, 0.213, 23.435], [1.815, 1.522, 16.337], [5.507, 2.656, 23.38], [1.91, 3.738, 19.736], [3.744, 7.478, 19.282], [2.012, 5.462, 23.436], [3.76, 1.362, 23.009], [9.007, 2.656, 23.38], [3.76, 5.139, 21.621], [5.507, 7.905, 23.383], [9.01, 4.026, 21.909], [0.101, 9.06, 17.606], [7.26, 1.362, 23.008], [3.759, 10.388, 21.621], [7.3, 8.955, 17.827], [3.799, 3.44, 17.981], [5.509, 9.276, 21.91], [3.668, 2.121, 19.416], [7.255, 2.615, 21.424], [5.546, 1.232, 19.646], [8.885, 10.346, 18.103], [9.011, 5.464, 23.435], [8.99, 6.564, 18.986], [7.26, 5.141, 21.619], [2.484, 4.374, 16.028], [7.852, 5.912, 15.72], [10.395, 2.231, 16.189], [7.21, 10.386, 14.329], [1.956, 6.424, 19.58], [5.808, 6.439, 19.119], [3.72, 0.557, 18.084], [8.431, 6.626, 14.712], [2.537, 9.22, 16.328], [3.884, 9.195, 16.528], [9.014, 0.715, 15.784], [9.072, 9.037, 19.76], [9.044, 4.862, 18.076], [5.368, 0.862, 14.802], [0.946, 8.011, 16.048], [6.99, 1.942, 15.233], [8.251, 7.98, 14.576], [2.454, 1.539, 15.172], [7.855, 0.859, 15.151]]}, "run_times": ["melt and quench of 2 cells with the learned potential PET-MAD, 64 runs (162 atoms): 2,674 to 4,575 s each on 4 vCPUs (AMD EPYC, Intel Xeon).", "r²SCAN relaxation, 128 runs (162 atoms): 99 to 1,332 s each on 16 vCPUs (AMD EPYC, Intel Xeon).", "HSE06 single point, 4 runs (162 atoms): 365 to 832 s each on 16 vCPUs (AMD EPYC, Intel Xeon)."]}